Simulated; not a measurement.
{"formula": "Dy3CuGeSe7", "space_group": "P6_3", "property": "relaxed structure and formation energy", "method": {"name": "r²SCAN", "program": "our DFT code", "known_error": "On compounds of trivalent lanthanides with 4f in the core in our tests, it missed measured volumes by 1.5% and five formation enthalpies by 0.1 eV per atom on average. Its competing phases and elements may have used any of our builds. Put on one zero, their energies agreed within 0.13 meV per atom in nine of ten, but about one magnetic run in fifty ended in another state."}, "notes": ["A learned potential took the relaxation's first steps, and DFT finished it. No distortion of lower symmetry was looked for, except any that an order of spins or orbitals brings, so the crystal may be unstable against one.", "The hull is built from a list of measured and predicted phases of these elements, in the same method. Most of those were relaxed by a learned potential and then loosely by DFT, which in a few left the potential's cell as it was.", "A label such as Se1 counts that element's sites, in the structure's order.", "Our list of phases has no other structure of this formula, so none was compared.", "Dy is calculated as trivalent, with its 4f electrons held in the core, so their moment and levels are left out. Its PAW file is pslibrary's, regenerated with an added f projector that was set by agreement with VASP.", "Holding 4f in the core leaves false steps in formation energy from one lanthanide to the next. The energy above the hull mostly cancels these steps. A frozen 4f shell overstates the lanthanides' contraction. In our r²SCAN tests against measured cells, insulators' volumes were typically 2% too large with Pr or Nd and 1 to 2% too small with Dy to Tm, against 0.5% too large with Y, La or Lu.", "r²SCAN puts Cu's and Ag's filled d levels too high, so such a compound's gap is typically 0.6 to 1.1 eV too narrow, and can close."], "values": {"formation_energy_eV_per_atom": -1.485, "energy_above_hull_meV_per_atom": 7, "band_gap_eV": 1.46, "gap_is_direct": true, "least_direct_gap_eV": 1.46, "density_g_per_cm3": 6.98, "volume_Å3_per_atom": 23.31, "magnetic_order_without_4f_moments": "none", "dimensions_of_bonding": 3, "is_polar": true, "nearest_neighbours_Å": {"Cu–Se": 2.34, "Ge–Se": 2.34, "Dy–Se": 2.84}, "neighbours": {"Dy": "8 Se at 2.84 to 3.51 Å and 1 Cu at 3.22 Å", "Cu": "3 Se at 2.34 Å, 2 Cu at 3.08 Å and 3 Dy at 3.22 Å [CuSe₃ trigonal plane]", "Ge": "4 Se (1 at 2.34 and 3 at 2.37 Å) [GeSe₄ tetrahedron, angles 103 to 115°]", "Se1": "1 Ge at 2.34 Å and 3 Dy at 3.04 Å", "Se2": "1 Ge at 2.37 Å and 3 Dy (1 at 2.93, 1 at 3.00 and 1 at 3.21 Å)", "Se3": "1 Cu at 2.34 Å and 4 Dy (3 at 2.84 to 2.91 and 1 at 3.51 Å)"}, "shortest_distances_of_other_pairs_Å": {"Dy–Ge": 3.78}, "lowest_mixture_of_other_formulas": [{"formula": "Dy2Se3", "space_group": "Fddd", "share_of_atoms": 0.625, "formation_energy_eV_per_atom": -2.2, "structure_is_by_analogy": true}, {"formula": "Cu5Ge2Se7", "space_group": "C2", "share_of_atoms": 0.233, "formation_energy_eV_per_atom": -0.311, "structure_is_by_analogy": true}, {"formula": "GeSe2", "space_group": "P2_1/c", "share_of_atoms": 0.138, "formation_energy_eV_per_atom": -0.317, "structure_is_from": "the Materials Project"}, {"formula": "Ge", "share_of_atoms": 0.004}], "energy_above_that_mixture_meV_per_atom": 7}, "measured": ["Measured at 153 K: a = 10.250 Å and c = 6.032 Å (Huang and Ibers, Acta Crystallographica C, 1999; COD 2008759). The relaxed volume is 1.9% larger. In the measured cell, the relaxed fractional coordinates put every atom within 0.10 Å of its measured place.", "Measured: density 7.118 g/cm³ (hexagonal, single crystal, calculated from X-ray cell).", "Measured: volume 22.87 Å³/atom (153 K, diffraction)."], "structure": {"cell": {"a": 10.234, "c": 6.168}, "sites": [["Dy", "6c", 0.1411, 0.3574, 0], ["Cu", "2a", 0, 0, 0.4271], ["Ge", "2b", "1/3", "2/3", 0.5832], ["Se", "2b", "1/3", "2/3", 0.2031], ["Se", "6c", 0.0931, 0.5719, 0.746], ["Se", "6c", 0.107, 0.262, 0.4485]], "relaxed_in": "r²SCAN", "before_relaxation": {"source": "a measured one from the Crystallography Open Database", "space_group": "P6_3", "cell": {"a": 10.25, "c": 6.032}, "sites": [["Dy", "6c", 0.1362, 0.3567, 0], ["Cu", "2a", 0, 0, 0.447], ["Ge", "2b", "1/3", "2/3", 0.5846], ["Se", "2b", "1/3", "2/3", 0.1994], ["Se", "6c", 0.0932, 0.5743, 0.7472], ["Se", "6c", 0.1028, 0.2631, 0.4683]]}}, "notes_on_the_results": {"notes": ["Through its 8 Se, Dy shares faces with 2 Dy, edges with 4 Dy, 1 Cu and 1 Ge, and corners with 6 Dy, 2 Cu and 2 Ge. Through its 3 Se, Cu shares edges with 3 Dy, and corners with 6 Dy. Through its 4 Se, Ge shares edges with 3 Dy, and corners with 6 Dy.", "The formation energy is relative to hcp Dy (taken without spin, though weak 5d moments would lower that metal by about 20 meV per atom in r²SCAN with 4f frozen), fcc Cu, diamond Ge and trigonal Se.", "The relaxed crystal is itself among the listed phases, one from the Materials Project, and the Materials Project or the COD lists a sample in its space group.", "No moments survive from a start with parallel spins.", "The band gap is direct, at a point near k = (0, 0, 0.34). Here k is in the reciprocal axes of the conventional cell."]}, "run_times": {"relaxation_and_ground_state": ["The learned potential PET-OMat, first guess at the structure, which DFT may not use (24 atoms): 9 s on 4 vCPUs (Intel Xeon).", "Our DFT code, r²SCAN single point (24 atoms, 36 k-points, spin-polarised): 80 s on 4 vCPUs (AMD EPYC).", "Our DFT code, r²SCAN single point (24 atoms, 96 k-points): 20 s on 16 vCPUs (AMD EPYC).", "Our DFT code, r²SCAN relaxation (24 atoms, 36 k-points, 7 steps): 31 s on 16 vCPUs (AMD EPYC).", "Our DFT code, r²SCAN single point with band energies, 2 runs (24 atoms, 36 k-points): 24 s (bands at 13 k-points) and 31 s (bands at 37 k-points) on 16 vCPUs (AMD EPYC).", "Together these used 34 vCPU-minutes."]}}